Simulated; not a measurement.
{"formula": "Mg2Ni3Ge2", "space_group": "Pmma", "property": "electric field gradients and quadrupole couplings", "method": {"name": "r²SCAN", "program": "our DFT code", "known_error": "In our tests on 74 crystals, 83 quadrupole couplings of various elements lay typically 10% from the measured ones, and within 25% four times in five, though small ones can be far off."}, "notes": ["The gradients are for atoms at rest. Vzz is the tensor's principal value of largest size. A coupling is the size of eQVzz/h, for the isotope's tabulated quadrupole moment Q (Stone, IAEA, INDC(NDS)-0833, 2021). A site's number counts its element's sites in the structure's order."], "caution": "Some of these results are doubtful; see the notes after them.", "values": {"sites": {"Mg1": {"Vzz_1e21_V_per_m2": 1.91, "asymmetry": 1.0, "isotope": "25Mg", "quadrupole_coupling_size_MHz": 9.2, "highest_NQR_line_MHz": 2.43}, "Mg2": {"Vzz_1e21_V_per_m2": 2.44, "asymmetry": 0.06, "Vzz_axis": "along b", "isotope": "25Mg", "quadrupole_coupling_size_MHz": 11.7, "highest_NQR_line_MHz": 3.52}, "Ni1": {"Vzz_1e21_V_per_m2": 2.11, "asymmetry": 0.58, "isotope": "61Ni", "quadrupole_coupling_size_MHz": 8.27, "highest_NQR_line_MHz": 4.37}, "Ni2": {"Vzz_1e21_V_per_m2": -0.78, "asymmetry": 0.25, "isotope": "61Ni", "quadrupole_coupling_size_MHz": 3.06, "highest_NQR_line_MHz": 1.55}, "Ge1": {"Vzz_1e21_V_per_m2": 13.3, "asymmetry": 0.73, "isotope": "73Ge", "quadrupole_coupling_size_MHz": 62.9, "highest_NQR_line_MHz": 10.0}, "Ge2": {"Vzz_1e21_V_per_m2": -7.17, "asymmetry": 0.02, "isotope": "73Ge", "quadrupole_coupling_size_MHz": 34.0, "highest_NQR_line_MHz": 5.66}}}, "structure": {"cell": {"a": 8.466, "b": 3.899, "c": 6.276}, "sites": [["Mg", "2a", 0, 0, 0], ["Mg", "2f", 0.25, 0.5, 0.3781], ["Ni", "2e", 0.25, 0, 0.7247], ["Ni", "4j", 0.0576, 0.5, 0.6881], ["Ge", "2c", 0, 0, 0.5], ["Ge", "2f", 0.25, 0.5, 0.9564]], "relaxed_in": "r²SCAN", "starting_structure": "a guess, made by putting other elements into another crystal's structure, and relaxing or resizing it with learned potentials"}, "ground_state": {"method": "r²SCAN", "program": "our DFT code", "energy_above_hull_meV_per_atom": 36, "magnetic_order": "none"}, "notes_on_the_results": {"notes": ["The gradient at Ni1 and Ni2 is less sure than the known error says. In our repeats of gradients over 0.3 × 10²¹ V/m² that passed our other checks, our DFT code's and VASP's sizes differed by over a quarter at 17 of 48 sites of Ni and 12 of 44 of Ir, against 4% of all others.", "At Ni1, Ni2, Ge1 and Ge2, a coarser mesh of k-points may change the gradient by up to a quarter, or by 0.04 × 10²¹ V/m² where it is small.", "Where the asymmetry is near 1, Vzz's sign and axis say little."]}, "run_times": {"this_property": ["Our DFT code, r²SCAN single point with electric field gradients, 2 runs (14 atoms): 16 s (432 k-points) and 32 s (936 k-points) on 16 vCPUs (Intel Xeon)."]}}